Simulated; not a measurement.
{"formula": "WMo3Te2Se6", "space_group": "P3m1", "property": "dielectric response", "method": {"name": "r²SCAN perturbation theory for the field, and r²SCAN+rVV10 finite displacements for the vibrations, at 0 K", "program": "dft", "known_error": "In our tests against measurements, in r²SCAN, electronic permittivities over 5, in transition metals' compounds, were typically 16% too high (12 crystals), and static ones under 20 in those compounds were 13% off (10, mostly measured at room temperature)."}, "notes": ["In our tests on crystals that have gaps under 1.5 eV and no Pb or Bi, the electronic permittivity was up to 40% off.", "The indices and the reflectance, at normal incidence, hold well below the gap and above the vibrations, and the polarisability is by Clausius and Mossotti's relation. A single permittivity is a mean over directions, and the single index and the reflectance follow from the mean electronic permittivity. The principal indices are listed lowest first, and the birefringence is their spread.", "Tensors have x along a and y in the plane of a and b, and a Born tensor is that of the atom at its site's listed position, with a row for each direction of the field. An element's sites are numbered in the structure's order.", "The listed frequencies are harmonic, at Γ and transverse, with each degenerate set given once. Stability away from Γ wasn't calculated.", "The static permittivity is for a cell that keeps its shape, so it leaves out any part from a piezoelectric strain.", "The values leave out spin–orbit coupling.", "The remaining notes are on the crystal's structure and ground state.", "Without spin–orbit coupling, a narrow gap in r²SCAN+rVV10 of a compound of Sb, Te, Hg or Tl can be too wide as well as too narrow."], "caution": "Some of these results are doubtful; see the notes after them.", "structure": {"cell": {"a": 3.358, "c": 26.798}, "sites": [["W", "1a", 0, 0, 0], ["Mo", "1a", 0, 0, 0.4854], ["Mo", "1b", "1/3", "2/3", 0.243], ["Mo", "1b", "1/3", "2/3", 0.7423], ["Te", "1a", 0, 0, 0.6726], ["Te", "1a", 0, 0, 0.8119], ["Se", "1a", 0, 0, 0.1818], ["Se", "1a", 0, 0, 0.3042], ["Se", "1b", "1/3", "2/3", 0.0614], ["Se", "1b", "1/3", "2/3", 0.4243], ["Se", "1b", "1/3", "2/3", 0.5467], ["Se", "1b", "1/3", "2/3", 0.9386]], "relaxed_in": "r²SCAN+rVV10", "starting_structure": "a calculated one from the Alexandria database"}, "values": {"static_permittivity": 14.2, "electronic_permittivity": 13.7, "ionic_permittivity": 0.51, "refractive_index": 3.7, "principal_refractive_indices": [2.676, 4.115, 4.115], "birefringence": 1.439, "reflectance_below_the_gap": 0.33, "electronic_polarisability_Å3_per_formula_unit": 50.5, "static_permittivity_tensor": [[17.7, 0, 0], [0, 17.7, 0], [0, 0, 7.24]], "electronic_permittivity_tensor": [[16.9, 0, 0], [0, 16.9, 0], [0, 0, 7.16]], "born_charges_e": [{"site": "W", "mean": -0.93, "tensor": [[-1.02, 0, 0], [0, -1.02, 0], [0, 0, -0.75]]}, {"site": "Mo1", "mean": -1.33, "tensor": [[-1.55, 0, 0], [0, -1.55, 0], [0, 0, -0.9]]}, {"site": "Mo2", "mean": -1.33, "tensor": [[-1.56, 0, 0], [0, -1.56, 0], [0, 0, -0.87]]}, {"site": "Mo3", "mean": -2.46, "tensor": [[-3.26, 0, 0], [0, -3.26, 0], [0, 0, -0.86]]}, {"site": "Te1", "mean": 1.21, "tensor": [[1.63, 0, 0], [0, 1.63, 0], [0, 0, 0.38]]}, {"site": "Te2", "mean": 1.22, "tensor": [[1.62, 0, 0], [0, 1.62, 0], [0, 0, 0.42]]}, {"site": "Se1", "mean": 0.67, "tensor": [[0.78, 0, 0], [0, 0.78, 0], [0, 0, 0.45]]}, {"site": "Se2", "mean": 0.67, "tensor": [[0.78, 0, 0], [0, 0.78, 0], [0, 0, 0.44]]}, {"site": "Se3", "mean": 0.46, "tensor": [[0.52, 0, 0], [0, 0.52, 0], [0, 0, 0.35]]}, {"site": "Se4", "mean": 0.67, "tensor": [[0.78, 0, 0], [0, 0.78, 0], [0, 0, 0.44]]}, {"site": "Se5", "mean": 0.68, "tensor": [[0.77, 0, 0], [0, 0.77, 0], [0, 0, 0.5]]}, {"site": "Se6", "mean": 0.47, "tensor": [[0.51, 0, 0], [0, 0.51, 0], [0, 0, 0.39]]}], "infrared_active_frequencies_cm-1": [16, 17, 24, 28, 28, 41, 120, 166, 167, 172, 177, 242, 243, 243, 245, 251, 281, 281, 297, 303, 348, 350], "permittivity_that_each_adds": [0.0, 0.0, 0.0, 0.0, 0.0, 0.0, 0.0, 0.0, 0.0, 0.0, 0.0, 0.31, 0.04, 0.0, 0.0, 0.0, 0.04, 0.09, 0.01, 0.0, 0.01, 0.0], "other_optical_frequencies_cm-1": [], "highest_polar_longitudinal_frequency_cm-1": 350}, "ground_state": {"method": "r²SCAN+rVV10", "program": "dft", "energy_above_hull_meV_per_atom": 25, "magnetic_order": "none"}, "notes_on_the_results": {"notes": ["The least direct gap is only 0.75 eV in r²SCAN+rVV10, whose gaps are usually too narrow, so the electronic permittivity and the figures that grow with it may be too large. In our tests r²SCAN's ε∞ was 7% above measurement in GaAs, but 29% in Cu₂O, whose band edge has d states.", "Of the 0.51 that the ions add to the mean permittivity, 0.31 comes from the vibration at 242 cm⁻¹ (kinetic energy 72% Mo and 27% Te), 0.09 from that at 281 cm⁻¹ (62% Mo and 38% Se) and 0.04 from that at 281 cm⁻¹ (62% Mo and 38% Se). The polar vibrations' mean frequency, weighted by what each adds and taken over inverse squares, is 253 cm⁻¹. That leaves out those under 242 cm⁻¹, which together add under 0.01.", "The lowest optical vibration's kinetic energy is 36% Se, 25% Te, 23% Mo and 16% W, and the highest one's 62% Mo and 38% Se.", "The lowest frequency is too near zero to tell whether the crystal would distort, since for such a vibration a real one under 20 cm⁻¹ can't be told from an imaginary one."]}, "run_times": {"this_property": ["r²SCAN+rVV10 finite-difference Γ-point phonons with their ground state (12 atoms, 225 k-points): 7.0 min on 16 vCPUs (Intel Xeon).", "r²SCAN DFPT permittivity and Born charges with their ground state (12 atoms, 225 k-points, further k-points of its own for the field's response): 66 s on 16 vCPUs (AMD EPYC).", "Together these used 2.2 vCPU-hours."]}}